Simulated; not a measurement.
{"formula": "TaV5C4", "space_group": "C2/m", "property": "relaxed structure and formation energy", "method": {"name": "r²SCAN", "program": "dft", "known_error": "On alloys and other crystals with few anions or none in our tests, it missed measured formation enthalpies by 0.05 eV per atom and volumes by 1.5% on average. Its competing phases and elements may have used any of our builds. Put on one zero, their energies agreed within 0.13 meV per atom in nine of ten, but about one magnetic run in fifty ended in another state."}, "notes": ["A learned potential took the relaxation's first steps, and DFT finished it. No distortion of lower symmetry was looked for, except any that an order of spins or orbitals brings, so the crystal may be unstable against one.", "The values with spin–orbit coupling rest on a further run, with no atom moved. All the others leave it out.", "The hull is built from a list of measured and predicted phases of these elements, in the same method. Most of those were relaxed by a learned potential and then loosely by DFT, which in a few left the potential's cell as it was.", "In our tests the cohesive energies of 22 transition metals missed by 0.4 eV per atom on average, and a compound carries its elements' errors in proportion.", "The states at the Fermi level are averaged over about 0.1 eV.", "A label such as V1 counts that element's sites, in the structure's order.", "The formation energy is relative to bcc Ta, bcc V and graphite.", "Our list of phases has no other structure of this formula, so none was compared."], "structure": {"cell": {"a": 12.825, "b": 2.959, "c": 5.93, "beta": 106.04}, "sites": [["Ta", "2a", 0, 0, 0], ["V", "2c", 0, 0, 0.5], ["V", "4i", 0.3271, 0, 0.6704], ["V", "4i", 0.3351, 0, 0.1465], ["C", "4i", 0.1743, 0, 0.0959], ["C", "4i", 0.4926, 0, 0.7297]], "relaxed_in": "r²SCAN", "before_relaxation": {"source": "a calculated one from the Alexandria database", "space_group": "C2/m", "cell": {"a": 12.891, "b": 2.978, "c": 5.946, "beta": 105.78}, "sites": [["Ta", "2a", 0, 0, 0], ["V", "2c", 0, 0, 0.5], ["V", "4i", 0.3277, 0, 0.67], ["V", "4i", 0.3349, 0, 0.1466], ["C", "4i", 0.1742, 0, 0.0964], ["C", "4i", 0.4935, 0, 0.7304]]}}, "values": {"formation_energy_eV_per_atom": -0.53, "energy_above_hull_meV_per_atom": 111, "cohesive_energy_eV_per_atom": 6.71, "band_gap_eV": 0.0, "states_at_fermi_level_per_eV_per_atom": 0.51, "unenhanced_sommerfeld_coefficient_mJ_per_K2_per_mol_of_atoms": 1.21, "density_g_per_cm3": 7.43, "volume_Å3_per_atom": 10.81, "magnetic_order": "none", "formation_energy_with_spin_orbit_eV_per_atom": -0.529, "band_gap_with_spin_orbit_eV": 0.0, "states_at_fermi_level_with_spin_orbit_per_eV_per_atom": 0.51, "dimensions_of_bonding": 3, "is_polar": false, "nearest_neighbours_Å": {"V–C": 2.0, "Ta–C": 2.15}, "neighbours": {"Ta": "6 C (2 at 2.15 and 4 at 2.16 Å), 10 V (4 at 2.90, 4 at 2.92 and 2 at 2.97 Å) and 2 Ta at 2.96 Å [TaC₆ octahedron, angles 86 to 94°]", "V1": "4 C at 2.03 Å, 10 V (4 at 2.93, 2 at 2.96 and 4 at 3.06 Å) and 2 Ta at 2.97 Å", "V2": "3 C (2 at 2.03 and 1 at 2.05 Å), 10 V at 2.80 to 3.14 Å and 2 Ta at 2.92 Å", "V3": "4 C (1 at 2.00, 2 at 2.04 and 1 at 2.13 Å), 10 V at 2.80 to 3.14 Å and 2 Ta at 2.90 Å", "C1": "5 V (1 at 2.00, 2 at 2.03 and 2 at 2.04 Å) and 1 Ta at 2.15 Å", "C2": "4 V (2 at 2.03, 1 at 2.05 and 1 at 2.13 Å) and 2 Ta at 2.16 Å"}, "lowest_mixture_of_other_formulas": [{"formula": "V6C5", "space_group": "P3_112", "share_of_atoms": 0.55, "formation_energy_eV_per_atom": -0.662, "structure_is_from": "the Materials Project"}, {"formula": "V2C", "space_group": "Pnma", "share_of_atoms": 0.3, "formation_energy_eV_per_atom": -0.572, "structure_is_by_analogy": true}, {"formula": "Ta2C", "space_group": "P-3m1", "share_of_atoms": 0.15, "formation_energy_eV_per_atom": -0.698, "structure_is_from": "the Materials Project"}], "energy_above_that_mixture_meV_per_atom": 111}, "notes_on_the_results": {"notes": ["Through its 6 C, Ta shares edges with 2 Ta and 10 V, and corners with 6 V. Through its 4 C, V1 shares edges with 2 Ta and 2 V, and corners with 4 Ta and 8 V (V–C–V 90 to 97°). Through its 3 C, V2 shares edges with 2 Ta and 1 V, and corners with 9 V (V–C–V 94 to 176°). Through its 4 C, V3 shares edges with 2 Ta and 3 V, and corners with 1 Ta and 9 V (V–C–V 90 to 176°).", "The V₂C in the mixture lies 9 meV per atom below a measured form, which is in space group Pbcn (COD 1533881).", "No lower state came from starting with parallel or opposed spins. The first, coarse run had moments, which died in the relaxation."]}, "run_times": {"relaxation_and_ground_state": ["The learned potential PET-OMat, first guess at the structure, which DFT may not use (10 atoms): 8 s on 4 vCPUs (Intel Xeon).", "r²SCAN single point (10 atoms, 96 k-points, spin-polarised): 3 s on one H100 GPU.", "r²SCAN single point, 4 runs (spin-polarised, light settings): from 4 s (10 atoms, 288 k-points) to 18 s (20 atoms, 144 k-points) on 16 vCPUs, summing to 49 s.", "r²SCAN single point, 12 runs: from 5 s (10 atoms, 288 k-points, light settings) to 38 s (10 atoms, 972 k-points) on 4 vCPUs, summing to 5.0 min.", "r²SCAN relaxation, 2 runs (10 atoms, 405 k-points, spin-polarised): 5 s (7 steps) and 6 s (9 steps) on one H100 GPU.", "r²SCAN single point with band energies (10 atoms, 450 k-points, bands at 577 k-points): 32 s on 4 vCPUs (Intel Xeon 6975P-C).", "r²SCAN single point with density of states (10 atoms, 200 k-points, 1,600-point k-mesh for the density of states): 8 s on 16 vCPUs (Intel Xeon).", "r²SCAN+SOC single point with density of states (10 atoms, 200 k-points, 1,600-point k-mesh for the density of states): 4 s on one H100 GPU.", "Together these used 38 vCPU-minutes and 18 s of an H100."]}}